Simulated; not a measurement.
{"case": "Sn in place of Ge or Si at the interface of Si₀.₅Ge₀.₅ on Ge(001)", "method": "The results below are calculated by density functional theory, and not measured. Each follows the name of its functional. The learned potential PET-MAD relaxed 181 starting structures. From its lowest, r²SCAN in our DFT code (PAW, 500 eV, Gaussian smearing of 0.1 eV) relaxed 11 to 0.02 eV/Å on a shifted 3×3 k-mesh, and gave the listed sites' values on 5×5. The cell keeps the clean superlattice's size. HSE06, also in our DFT code, ran on the whole cell at r²SCAN's structures. Its value is its difference from r²SCAN on 3×3, added to r²SCAN's. Taking that on 2×2 instead moves the energies and shifts that are given by up to 0.01 eV. Band edges are the bulk crystal's in the same functional, placed in the cell by the potential at its atoms. For the lower density, only each region's lowest site, and any undistorted rival of a distorted one, were relaxed again by r²SCAN in a wider cell, with spin where they had it and values on 3×3. The meshes leave a change of under about 0.03 eV between the densities unresolved. A site has spin only where a moment is given. Nothing has spin–orbit coupling.", "check_against_measurements": "Eight partition energies, of B, P and As between Si or Ge and SiGe and of Be and Zn at junctions on GaAs and InP, were compared with values worked out from measured concentrations, after scaling to the measured alloy where that differed. r²SCAN had the preferred side right in all eight and missed them by 0.05 eV (root mean square), and HSE06 by 0.07 eV, against 0.12 eV for guessing no preference. Arsenic was tested only against Ge, and the values on Si are means over two ordered alloys, of which that with 25% Ge gave P no preference. No measurement tested the segregation energies to the interface itself, the shifts, the offsets, any interstitial, any other dopant or host, or any other sort of junction.", "numerical_checks": "In 13 cases at such junctions, r²SCAN single points in VASP came within 0.02 eV of our DFT code's for one segregation energy each and any shift, and a finer k-mesh moved those by up to 0.02 eV. A longer search found no lower site for that energy. In eight more, with Li, Na, Cu, Br, Tl, Pb, Sc and Cd, r²SCAN in VASP came within 0.03 eV.", "limits": "This is one ordered interface at 0 K, with one dopant atom in each cell. It has no steps, dislocations, vacancies, clusters or second phases, which can dominate a real sample, and nothing tests whether so much of the dopant would dissolve.", "interface": "Calculated figures here are r²SCAN's, unless another method is named. The cell is a coherent (001) superlattice of 28 Å of Ge and 27 Å of Si₀.₅Ge₀.₅, in the diamond structure, at r²SCAN's lattice constant of Ge (a = 5.676 Å). The Si₀.₅Ge₀.₅ is stretched by 2.3% in the plane. The Si₀.₅Ge₀.₅ is an ordered stand-in for the random alloy, in which every atom has two Ge and two Si neighbours. In r²SCAN the clean cell has a gap of only 0.28 eV on a k-mesh through Γ, so a small shift of the bands can move charge between the layers. The atoms and the period were relaxed in r²SCAN from the ideal lattice's sites. No intermixed or stepped interface was tried, and there are no dislocations.", "definitions": "The segregation energy is that of the cell with Sn on the lowest site found at the interface, less that with it on the lowest found in one side's interior, both in place of Ge or Si. It is negative where the dopant prefers the interface, which reaches from about 3.7 Å under the boundary to 2.7 Å over it. The boundary is the height at which Ge, below, meets Si₀.₅Ge₀.₅. The energies in sites count from that lowest site at the interface. Every cell is neutral and has one dopant, so in an interior too the dopants form a sheet. Its carriers can pass to the other side, 1 to 2 nm away, so that reference isn't a bulk crystal's at a set Fermi level. The shift is the rise that the dopant gives to the bands of Si₀.₅Ge₀.₅ against those of Ge, from the electrostatic potential at each side's deep atoms, followed along its slope to the boundary. Only one of the cell's two interfaces is doped. An offset is the edge of Si₀.₅Ge₀.₅ less that of Ge. Sn was also tried as an interstitial, with DFT only where the potential put that near the lowest. Sites that replace different atoms are compared at the chemical potentials that the crystals Ge and SiGe set.", "warnings": ["The alloy is one ordered arrangement. In r²SCAN two such alloys on Si departed from a steady trend with Ge by about 0.1 eV in the conduction offset and 0.06 eV in donors' energies, so smaller values needn't have a random alloy's sign."], "dopant_density_in_1e14_per_cm2": 1.55, "segregation_energy_eV": {"from the interior of Ge": {"r2SCAN": -0.02, "HSE06": -0.02}, "from the interior of Si₀.₅Ge₀.₅": {"r2SCAN": -0.04, "HSE06": -0.02}}, "band_offset_shift_eV": {"r2SCAN": 0.0, "HSE06": 0.0}, "lowest_site_at_the_interface": {"relaxed_in": "r2SCAN", "place": "the second atomic layer of Ge", "sort": "in place of Ge", "height_over_the_boundary_A": -2.1, "neighbours": "4 Ge at 2.58 to 2.59 Å", "replaces_atom": 75}, "partition_energy_eV": {"inside Si₀.₅Ge₀.₅ less inside Ge": {"r2SCAN": 0.02, "HSE06": 0.01}}, "band_offsets_eV": {"r2SCAN": {"clean": {"valence": -0.08, "conduction": -0.13}, "doped": {"valence": -0.08, "conduction": -0.13}}, "HSE06": {"clean": {"valence": -0.11, "conduction": -0.22}, "doped": {"valence": -0.11, "conduction": -0.22}}}, "at_a_lower_density_in_r2SCAN": {"dopant_density_in_1e14_per_cm2": 0.78, "segregation_energy_eV": {"from the interior of Ge": -0.02, "from the interior of Si₀.₅Ge₀.₅": -0.02}, "band_offset_shift_eV": 0.0, "neighbours_at_the_interface": "4 Ge at 2.59 to 2.60 Å"}, "sites": [{"relaxed_in": "r2SCAN", "place": "the interior of Ge", "sort": "in place of Ge", "height_over_the_boundary_A": -14.9, "neighbours": "4 Ge at 2.58 Å", "replaces_atom": 37, "counts_as_the_interface": false, "energy_eV": {"r2SCAN": 0.02, "HSE06": 0.02}}, {"relaxed_in": "r2SCAN", "place": "the sixth atomic layer of Ge", "sort": "in place of Ge", "height_over_the_boundary_A": -7.8, "neighbours": "4 Ge at 2.58 Å", "replaces_atom": 57, "counts_as_the_interface": false, "energy_eV": {"r2SCAN": 0.02}}, {"relaxed_in": "r2SCAN", "place": "the third atomic layer of Ge", "sort": "in place of Ge", "height_over_the_boundary_A": -3.5, "neighbours": "4 Ge at 2.58 to 2.59 Å", "replaces_atom": 71, "counts_as_the_interface": true, "energy_eV": {"r2SCAN": 0.01, "HSE06": 0.01}, "band_offset_shift_eV": {"r2SCAN": 0.0, "HSE06": 0.0}}, {"relaxed_in": "r2SCAN", "place": "the second atomic layer of Ge", "sort": "in place of Ge", "height_over_the_boundary_A": -2.1, "neighbours": "4 Ge at 2.58 to 2.59 Å", "replaces_atom": 75, "counts_as_the_interface": true, "energy_eV": {"r2SCAN": 0.0, "HSE06": 0.0}, "band_offset_shift_eV": {"r2SCAN": 0.0, "HSE06": 0.0}}, {"relaxed_in": "r2SCAN", "place": "the first atomic layer of Ge", "sort": "in place of Ge", "height_over_the_boundary_A": -0.7, "neighbours": "1 Si at 2.55 Å and 3 Ge at 2.58 to 2.59 Å", "replaces_atom": 77, "counts_as_the_interface": true, "energy_eV": {"r2SCAN": 0.02}, "band_offset_shift_eV": {"r2SCAN": 0.0}}, {"relaxed_in": "r2SCAN", "place": "the first atomic layer of Si₀.₅Ge₀.₅", "sort": "in place of Ge", "height_over_the_boundary_A": 0.7, "neighbours": "1 Si at 2.56 Å and 3 Ge at 2.58 to 2.59 Å", "replaces_atom": 81, "counts_as_the_interface": true, "energy_eV": {"r2SCAN": 0.01}, "band_offset_shift_eV": {"r2SCAN": 0.0}}, {"relaxed_in": "r2SCAN", "place": "the interior of Si₀.₅Ge₀.₅", "sort": "in place of Ge", "height_over_the_boundary_A": 13.0, "neighbours": "2 Si at 2.55 to 2.56 Å and 2 Ge at 2.58 Å", "replaces_atom": 117, "counts_as_the_interface": false, "energy_eV": {"r2SCAN": 0.04}}, {"relaxed_in": "r2SCAN", "place": "the interior of Si₀.₅Ge₀.₅", "sort": "in place of Si", "height_over_the_boundary_A": 13.0, "neighbours": "2 Si at 2.56 Å and 2 Ge at 2.59 Å", "replaces_atom": 119, "counts_as_the_interface": false, "energy_eV": {"r2SCAN": 0.04, "HSE06": 0.02}}], "change_in_an_electrons_potential_energy": {"about": "In r²SCAN, with the dopant on that lowest site: the median over the other atoms in slices of 4 Å, against the deep atoms of Ge.", "height_over_the_boundary_A": [-26, -22, -18, -13, -10, -6, -2, 2, 6, 10, 14, 18, 23, 26], "eV": [0.0, 0.0, 0.0, 0.0, 0.0, -0.01, 0.0, -0.01, 0.0, 0.0, 0.0, 0.0, 0.0, 0.0]}, "structures": {"about": "Cartesian positions in Å, both relaxed in r²SCAN. The doped one has the lowest site at the interface, and began from PET-MAD's relaxed structure. Atoms count from 1.", "cell": [[8.0271, 0.0, 0.0], [0.0, 8.0271, 0.0], [0.0, 0.0, 55.6562]], "boundary_z": 28.35, "clean": ["Ge 0.008 -0.032 0.708", "Ge 4.022 3.981 0.708", "Ge 4.005 0.029 0.694", "Ge -0.008 4.042 0.694", "Ge 2.010 0.008 2.128", "Ge 6.024 4.022 2.128", "Ge 6.017 -0.009 2.113", "Ge 2.004 4.005 2.113", "Ge 1.998 2.010 3.546", "Ge 6.011 6.024 3.546", "Ge 2.015 6.017 3.530", "Ge 6.029 2.003 3.531", "Ge 4.017 2.008 4.949", "Ge 0.003 6.022 4.949", "Ge 4.010 6.019 4.964", "Ge -0.004 2.006 4.964", "Ge 0.001 -0.003 6.376", "Ge 4.015 4.010 6.376", "Ge 4.012 0.004 6.374", "Ge -0.001 4.017 6.374", "Ge 2.007 0.002 7.794", "Ge 6.021 4.015 7.794", "Ge 6.020 -0.001 7.792", "Ge 2.006 4.013 7.792", "Ge 2.006 2.008 9.213", "Ge 6.019 6.021 9.213", "Ge 2.008 6.020 9.210", "Ge 6.022 2.007 9.210", "Ge 4.015 2.008 10.629", "Ge 0.001 6.021 10.629", "Ge 4.013 6.021 10.631", "Ge 0.000 2.008 10.631", "Ge 0.000 0.001 12.048", "Ge 4.014 4.014 12.048", "Ge 4.014 0.002 12.049", "Ge 0.001 4.015 12.049", "Ge 2.007 0.002 13.467", "Ge 6.021 4.015 13.467", "Ge 6.021 0.001 13.467", "Ge 2.008 4.015 13.467", "Ge 2.007 2.008 14.886", "Ge 6.021 6.022 14.885", "Ge 2.008 6.022 14.885", "Ge 6.021 2.008 14.885", "Ge 4.014 2.008 16.304", "Ge 0.001 6.021 16.304", "Ge 4.014 6.022 16.304", "Ge 0.001 2.009 16.304", "Ge 0.000 0.002 17.721", "Ge 4.014 4.016 17.721", "Ge 4.015 0.002 17.723", "Ge 0.001 4.015 17.724", "Ge 2.006 0.002 19.140", "Ge 6.019 4.015 19.140", "Ge 6.023 0.002 19.142", "Ge 2.009 4.016 19.142", "Ge 2.008 2.008 20.558", "Ge 6.022 6.021 20.558", "Ge 2.007 6.023 20.560", "Ge 6.021 2.010 20.560", "Ge 4.013 2.005 21.979", "Ge 0.000 6.018 21.978", "Ge 4.016 6.025 21.976", "Ge 0.002 2.012 21.976", "Ge -0.003 0.003 23.388", "Ge 4.011 4.016 23.388", "Ge 4.018 0.000 23.404", "Ge 0.004 4.013 23.403", "Ge 1.999 -0.002 24.807", "Ge 6.013 4.011 24.807", "Ge 6.030 0.005 24.822", "Ge 2.016 4.018 24.821", "Ge 2.011 2.000 26.224", "Ge 6.025 6.013 26.224", "Ge 2.005 6.030 26.239", "Ge 6.018 2.016 26.239", "Ge 4.007 1.978 27.658", "Ge -0.007 5.991 27.659", "Ge 4.023 6.053 27.644", "Ge 0.010 2.039 27.644", "Ge -0.031 0.010 29.034", "Ge 3.982 4.023 29.034", "Si 4.040 -0.006 29.048", "Si 0.026 4.007 29.048", "Ge 2.024 -0.031 30.397", "Ge 6.037 3.982 30.397", "Si 6.000 0.026 30.411", "Si 1.986 4.040 30.411", "Ge 2.036 2.024 31.762", "Ge 6.049 6.037 31.763", "Si 1.978 6.001 31.776", "Si 5.992 1.987 31.776", "Si 4.031 1.984 33.140", "Si 0.017 5.998 33.140", "Ge 3.994 6.042 33.127", "Ge -0.020 2.029 33.127", "Ge -0.025 -0.020 34.498", "Ge 3.989 3.993 34.498", "Si 4.034 0.017 34.499", "Si 0.020 4.031 34.499", "Ge 2.027 -0.025 35.862", "Ge 6.040 3.989 35.862", "Si 5.998 0.020 35.864", "Si 1.985 4.033 35.864", "Ge 2.028 2.027 37.227", "Ge 6.042 6.040 37.227", "Si 1.984 5.998 37.229", "Si 5.997 1.986 37.229", "Si 4.032 1.985 38.594", "Si 0.019 5.999 38.593", "Ge 3.991 6.041 38.592", "Ge -0.023 2.028 38.591", "Ge -0.024 -0.022 39.957", "Ge 3.990 3.991 39.958", "Si 4.032 0.019 39.957", "Si 0.019 4.033 39.957", "Ge 2.026 -0.023 41.322", "Ge 6.041 3.991 41.322", "Si 5.998 0.020 41.322", "Si 1.984 4.034 41.322", "Ge 2.027 2.028 42.687", "Ge 6.040 6.042 42.687", "Si 1.984 5.999 42.687", "Si 5.998 1.985 42.686", "Si 4.032 1.986 44.051", "Si 0.019 5.999 44.052", "Ge 3.990 6.041 44.051", "Ge -0.024 2.028 44.051", "Ge -0.023 -0.023 45.417", "Ge 3.990 3.991 45.417", "Si 4.032 0.020 45.415", "Si 0.018 4.034 45.415", "Ge 2.028 -0.022 46.781", "Ge 6.041 3.992 46.782", "Si 5.997 0.020 46.780", "Si 1.983 4.034 46.780", "Ge 2.026 2.029 48.146", "Ge 6.039 6.043 48.146", "Si 1.984 5.998 48.144", "Si 5.998 1.985 48.144", "Si 4.033 1.988 49.509", "Si 0.019 6.002 49.509", "Ge 3.988 6.038 49.511", "Ge -0.025 2.025 49.510", "Ge -0.021 -0.023 50.881", "Ge 3.993 3.990 50.882", "Si 4.030 0.021 50.868", "Si 0.016 4.034 50.868", "Ge 2.034 -0.018 52.246", "Ge 6.048 3.996 52.246", "Si 5.991 0.019 52.233", "Si 1.977 4.032 52.233", "Ge 2.022 2.038 53.612", "Ge 6.037 6.051 53.611", "Si 1.986 5.993 53.598", "Si 5.999 1.980 53.598", "Si 4.039 2.013 54.960", "Si 0.026 6.026 54.961", "Ge 3.981 6.011 54.974", "Ge -0.033 1.997 54.974"], "doped": ["Ge 0.002 -0.048 0.740", "Ge 4.015 3.966 0.740", "Ge 3.998 0.014 0.725", "Ge -0.015 4.027 0.725", "Ge 2.003 -0.007 2.158", "Ge 6.017 4.007 2.158", "Ge 6.010 -0.024 2.143", "Ge 1.997 3.990 2.143", "Ge 1.990 1.995 3.574", "Ge 6.004 6.009 3.574", "Ge 2.008 6.002 3.558", "Ge 6.022 1.988 3.559", "Ge 4.010 1.994 4.974", "Ge -0.004 6.007 4.974", "Ge 4.002 6.004 4.990", "Ge -0.011 1.991 4.991", "Ge -0.006 -0.019 6.400", "Ge 4.007 3.996 6.400", "Ge 4.004 -0.011 6.398", "Ge -0.009 4.003 6.398", "Ge 2.000 -0.013 7.817", "Ge 6.013 4.002 7.816", "Ge 6.012 -0.016 7.814", "Ge 1.999 3.999 7.815", "Ge 1.998 1.994 9.234", "Ge 6.011 6.007 9.234", "Ge 2.001 6.006 9.232", "Ge 6.014 1.993 9.229", "Ge 4.008 1.994 10.647", "Ge -0.007 6.007 10.649", "Ge 4.006 6.007 10.652", "Ge -0.009 1.994 10.649", "Ge -0.009 -0.012 12.066", "Ge 4.007 3.999 12.066", "Ge 4.007 -0.011 12.066", "Ge -0.009 4.000 12.066", "Ge 1.999 -0.010 13.480", "Ge 6.013 4.000 13.485", "Ge 6.013 -0.012 13.485", "Ge 1.999 3.998 13.481", "Ge 1.999 1.994 14.902", "Ge 6.013 6.008 14.902", "Ge 1.999 6.008 14.891", "Ge 6.013 1.994 14.905", "Ge 4.004 1.994 16.321", "Ge -0.002 6.008 16.312", "Ge 4.000 6.008 16.311", "Ge -0.006 1.995 16.322", "Ge -0.004 -0.017 17.733", "Ge 4.000 4.006 17.732", "Ge 4.001 -0.018 17.734", "Ge -0.003 4.006 17.735", "Ge 1.998 -0.014 19.159", "Ge 6.011 4.013 19.139", "Ge 6.013 -0.025 19.142", "Ge 2.000 4.003 19.161", "Ge 2.001 1.993 20.578", "Ge 6.013 6.006 20.578", "Ge 1.999 6.010 20.585", "Ge 6.011 1.996 20.528", "Ge 4.033 1.992 21.966", "Ge -0.011 6.004 22.005", "Ge 4.009 6.011 22.002", "Ge -0.035 1.997 21.960", "Ge -0.030 0.009 23.392", "Ge 4.024 3.984 23.395", "Ge 4.032 0.006 23.407", "Ge -0.022 3.978 23.407", "Ge 1.992 0.071 24.762", "Ge 6.007 3.993 24.850", "Ge 6.024 -0.009 24.865", "Ge 2.008 3.915 24.780", "Ge 2.005 1.983 26.262", "Ge 6.020 5.997 26.280", "Sn 1.995 6.016 26.286", "Ge 6.011 2.000 26.287", "Ge 4.001 1.960 27.712", "Ge -0.102 5.970 27.796", "Ge 4.104 6.038 27.778", "Ge 0.001 2.022 27.695", "Ge -0.054 0.011 29.122", "Ge 3.996 3.990 29.122", "Si 4.055 -0.006 29.137", "Si 0.002 3.970 29.137", "Ge 2.019 -0.049 30.464", "Ge 6.032 3.937 30.501", "Si 5.996 0.033 30.515", "Si 1.982 4.021 30.478", "Ge 2.030 2.005 31.835", "Ge 6.045 6.019 31.834", "Si 1.974 5.982 31.844", "Si 5.984 1.969 31.894", "Si 4.014 1.966 33.231", "Si 0.014 5.980 33.212", "Ge 3.989 6.024 33.198", "Ge -0.016 2.011 33.216", "Ge -0.024 -0.041 34.574", "Ge 3.980 3.980 34.575", "Si 4.025 -0.005 34.577", "Si 0.019 4.017 34.577", "Ge 2.022 -0.047 35.940", "Ge 6.035 3.973 35.932", "Si 5.994 0.001 35.934", "Si 1.980 4.021 35.942", "Ge 2.024 2.009 37.297", "Ge 6.037 6.023 37.297", "Si 1.979 5.981 37.307", "Si 5.993 1.968 37.296", "Si 4.029 1.968 38.659", "Si 0.012 5.982 38.664", "Ge 3.988 6.024 38.662", "Ge -0.028 2.010 38.658", "Ge -0.030 -0.038 40.022", "Ge 3.986 3.973 40.022", "Si 4.028 0.003 40.022", "Si 0.013 4.015 40.022", "Ge 2.022 -0.039 41.383", "Ge 6.036 3.974 41.384", "Si 5.993 0.004 41.385", "Si 1.980 4.017 41.383", "Ge 2.022 2.011 42.745", "Ge 6.035 6.025 42.745", "Si 1.979 5.983 42.744", "Si 5.993 1.969 42.747", "Si 4.027 1.970 44.107", "Si 0.013 5.983 44.106", "Ge 3.984 6.025 44.106", "Ge -0.028 2.012 44.108", "Ge -0.029 -0.039 45.469", "Ge 3.984 3.975 45.469", "Si 4.026 0.004 45.468", "Si 0.013 4.018 45.468", "Ge 2.022 -0.038 46.831", "Ge 6.036 3.976 46.831", "Si 5.991 0.004 46.829", "Si 1.978 4.017 46.830", "Ge 2.020 2.013 48.193", "Ge 6.033 6.027 48.193", "Si 1.979 5.983 48.192", "Si 5.992 1.969 48.191", "Si 4.027 1.973 49.553", "Si 0.013 5.986 49.553", "Ge 3.983 6.023 49.555", "Ge -0.031 2.010 49.555", "Ge -0.027 -0.039 50.923", "Ge 3.987 3.975 50.923", "Si 4.024 0.005 50.909", "Si 0.010 4.019 50.909", "Ge 2.028 -0.033 52.285", "Ge 6.042 3.980 52.285", "Si 5.984 0.003 52.272", "Si 1.971 4.017 52.271", "Ge 2.016 2.022 53.648", "Ge 6.030 6.036 53.648", "Si 1.979 5.978 53.634", "Si 5.993 1.964 53.634", "Si 4.033 1.998 54.994", "Si 0.019 6.011 54.994", "Ge 3.975 5.995 55.008", "Ge -0.039 1.982 55.008"]}, "run_times": ["r²SCAN relaxation in our DFT code, 12 runs (160 atoms): 175 to 386 s each on 16 vCPUs (AMD EPYC).", "search of the dopant's sites with the learned potential PET-MAD (160 atoms): 430 s on 16 vCPUs (AMD EPYC).", "r²SCAN single point in our DFT code, 21 runs (2 to 160 atoms): 6 to 268 s each on 16 vCPUs (AMD EPYC, Intel Xeon).", "HSE06 single point in our DFT code, 5 runs (160 atoms): 233 to 334 s each on 60 vCPUs (AMD EPYC, Intel Xeon).", "HSE06 single point in our DFT code, 5 runs (160 atoms): 94 to 156 s each on 32 vCPUs (AMD EPYC).", "HSE06 single point in our DFT code, 2 runs (2 to 8 atoms): 15 to 19 s each on 16 vCPUs (AMD EPYC).", "r²SCAN relaxation in our DFT code, 4 runs (320 atoms): 155 to 337 s each on 32 vCPUs (AMD EPYC, Intel Xeon).", "r²SCAN single point in our DFT code, 4 runs (320 atoms): 316 to 468 s each on 32 vCPUs (AMD EPYC).", "r²SCAN band edges of a bulk crystal in our DFT code, 4 runs (2 to 8 atoms): 4 to 16 s each on 16 vCPUs (AMD EPYC).", "HSE06 band edges of a bulk crystal in our DFT code, 2 runs (2 to 8 atoms): 6 to 23 s each on 16 vCPUs (AMD EPYC)."]}